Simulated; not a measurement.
{"formula": "RhIr5", "space_group": "Cmmm", "property": "optical response and colour of a metal", "method": {"name": "r²SCAN", "program": "dft", "known_error": "In our tests on 21 metals, its reflectance near 633 nm missed the measured one by 4 percentage points in the median, but by 19 to 28 in copper, TiN and AuAl₂, and in an earlier test by 38 in VN."}, "notes": ["The spectrum is that of independent particles, without local fields or spin–orbit coupling. The free electrons' damping isn't calculated, but taken as 0.1 eV. The transitions between bands are smeared by 0.1 eV, and their lifetimes, which would smooth peaks and dips, are left out.", "A reflectance is a flat surface's at normal incidence, and the colour is that of its mirror reflection in daylight. They and ε are means over polarisations. The film is free-standing and has that mean ε, and the sunlight is AM1.5G. The sphere is far smaller than the wavelength, and a value for a range is a mean over photon energy.", "The lowest plasmon is taken as the first energy at which ε₁ rises through zero with an ε₂ under 2, or under 5 if that zero is sharp."], "values": {"unscreened_plasma_energy_of_free_electrons_eV": 9.2, "least_unscreened_plasma_energy_over_polarisations_eV": 8.73, "polarisation_of_plasmon_and_onset": "none, as they are those of the mean ε", "lowest_plasmon_eV": null, "interband_onset_eV": null, "reflectance_percent": {"450 nm": 77, "550 nm": 75, "633 nm": 75, "650 nm": 75}, "permittivity_at_633_nm": {"ε1": -24, "ε2": 38}, "interband_ε2": {"0.5 eV": 119, "0.75 eV": 68, "1 eV": 50, "1.25 eV": 39, "1.5 eV": 38, "2 eV": 37, "3 eV": 17, "5 eV": 5.1}, "plasmonic_quality_−ε1/ε2_at_633_nm": 0.63, "colour_CIELAB": {"L*": 90, "a*": 0, "b*": -1, "C*": 1}, "sunlight_absorbed_by_an_opaque_piece_percent": 20, "daylight_through_a_10_nm_film_percent": 9, "width_of_hyperbolic_range_eV": 0.0, "absorption_of_a_small_sphere_in_water_um2_per_um3": {"400 to 700 nm": 6.7, "700 to 1350 nm": 1.8}, "mean_interband_ε2_from_800_to_2500_nm": 56}, "structure": {"cell": {"a": 3.836, "b": 11.511, "c": 3.836}, "sites": [["Rh", "2a", 0, 0, 0], ["Ir", "2c", 0.5, 0, 0.5], ["Ir", "4i", 0, 0.3317, 0], ["Ir", "4j", 0, 0.1666, 0.5]], "relaxed_in": "r²SCAN", "starting_structure": "a calculated one from the Alexandria database"}, "ground_state": {"method": "r²SCAN", "program": "dft", "energy_above_hull_meV_per_atom": 1, "magnetic_order": "none"}, "notes_on_the_results": {"notes": ["The free electrons' plasma energy is 9.20 eV (9.2 along a, 8.7 along b and 9.7 along c). The mean ε₁ first rises through zero at 8.11 eV, but with an ε₂ of 3.2 that is too damped to count as a plasmon. With such a loss a zero counts only if its width is under a fifth of its energy, and this one's width is more than that energy. The mean ε has no plasmon up to 24 eV.", "The mean ε₂ of the transitions between bands is already over 1 at 0.3 eV, the lowest energy that is looked at, so no onset is given.", "The absorption of a small sphere of it in water has no strong, clear peak between 0.5 and 5 eV, but rises to 39 μm² per μm³ by 5 eV. The sphere's plasmon needs ε₁ near −3.5 and a small ε₂."]}, "run_times": {"this_property": ["r²SCAN single point with independent-particle optics (6 atoms, 672 k-points, 336-point k-mesh for the optics, 113 bands, k·p interpolation between the k-points): 90 s on 4 vCPUs (Intel Xeon)."]}}